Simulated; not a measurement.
{"formula": "Fe6AlSi", "space_group": "P4/mmm", "property": "plasma frequency and Fermi velocity", "method": {"name": "r²SCAN", "program": "The DFT code and BoltzTraP2 26.3.1", "known_error": "In our tests on 28 metals, its plasma frequencies missed the measured ones by 13% in the median and were mostly too high, most of all in the magnets Fe and FeSn, at 1.7 and 2.6 times the measured."}, "notes": ["BoltzTraP2 interpolated the bands from 500 irreducible k-points. The sums over the Fermi surface are at 300 K, without spin–orbit coupling. The plasma frequency is Drude's, unscreened. All electrons are taken to have one mean free path λ, which isn't calculated. Correlations that make electrons heavier are left out.", "These are the figures of the magnetic order that is given, and can change much with that order.", "The remaining notes are on the crystal's structure and ground state.", "r²SCAN puts the magnetic metals Cr, Fe and Co too low in energy beside many of their compounds, so one that has been made can seem unstable, most of all where that element is among its competing phases.", "r²SCAN can give a metal moments that are too large, or that the real one lacks, and can choose the wrong order."], "structure": {"cell": {"a": 3.609, "c": 7.251}, "sites": [["Fe", "1a", 0, 0, 0], ["Fe", "1b", 0, 0, 0.5], ["Fe", "4i", 0, 0.5, 0.2554], ["Al", "1c", 0.5, 0.5, 0], ["Si", "1d", 0.5, 0.5, 0.5]], "relaxed_in": "r²SCAN", "starting_structure": "a guess, made by putting other elements into another crystal's structure, and relaxing or resizing it with learned potentials"}, "values": {"plasma_frequency_eV": 3.86, "rms_fermi_velocity_1e5_m_per_s": 3.87, "resistivity_times_mean_free_path_1e-16_ohm_m2": 14.4, "lowest_plasma_frequency_eV": 3.84, "highest_plasma_frequency_eV": 3.88, "resistivity_times_mean_free_path_along_best_axis_1e-16_ohm_m2": 14.1, "resistivity_times_mean_free_path_along_worst_axis_1e-16_ohm_m2": 15.0, "spin_polarisation_of_current_percent": 61}, "ground_state": {"method": "r²SCAN", "program": "dft", "energy_above_hull_meV_per_atom": 9, "magnetic_order": "ferromagnetic"}, "notes_on_the_results": {"notes": ["The plasma frequency is 3.88 eV in the ab plane and 3.84 along c, with a root mean square of 3.86.", "The resistivity times λ is 14.1 × 10⁻¹⁶ Ω m² in the ab plane and 15.0 along c, with a harmonic mean of 14.4.", "The mean plasma frequency is 3.47 eV for the majority spin and 1.71 eV for the minority spin, which add in squares. In these sums the two spins have 0.27 and 0.17 states per eV and atom, with root-mean-square velocities of 4.45 and 2.74 × 10⁵ m/s. With one relaxation time, the current's spin polarisation is 61%, in favour of the majority spin."]}, "run_times": {"this_property": ["r²SCAN single point with band energies, 5 runs (8 atoms, 968 k-points, spin-polarised): from 14 s (bands at 90 k-points) to 18 s (bands at 320 k-points) on 16 vCPUs (AMD EPYC), summing to 80 s.", "BoltzTraP2, band interpolation and Boltzmann transport, 3 runs (8 atoms): from 9 s (10 bands, 90 irreducible k-points) to 10 s (11 bands, 500 irreducible k-points) on 4 vCPUs (AMD EPYC), summing to 29 s.", "Together these used 23 vCPU-minutes."]}}